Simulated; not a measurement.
{"formula": "Rb2CuVSe4", "space_group": "Fddd", "property": "refractive index and optical absorption", "method": {"name": "r²SCAN+rVV10 by independent particles, moved to HSE06's gap, without excitons, local fields, phonons or spin–orbit coupling", "program": "dft", "known_error": "In our tests on 54 crystals with direct gaps over 1.2 eV, it missed the refractive index measured below the gap by 3% on average, while Abbe numbers were about a quarter too high, and absorption near the edge was often only half the measured."}, "notes": ["The onsets share the error of HSE06's gap. In our tests on nine compounds of Cu with an early transition metal, HSE06 was usually too wide, by 0.3 eV on average, and in two such oxides of Ag it was within 0.25.", "Coordinates of k are in the reciprocal axes of the conventional cell.", "The remaining notes are on the crystal's structure and ground state.", "r²SCAN+rVV10 puts Cu's and Ag's filled d levels too high, so such a compound's gap is typically 0.6 to 1.1 eV too narrow, and can close."], "values": {"refractive_index_at_long_wavelengths": 2.41, "electronic_permittivity": 5.8, "refractive_index_at_589_nm": 2.89, "refractive_index_at_589_nm_by_polarisation": {"along a": 3.15, "along b": 2.84, "along c": 2.65}, "birefringence_at_long_wavelengths": 0.275, "birefringence_at_589_nm": 0.505, "abbe_number": null, "onset_of_direct_absorption_at_1_per_μm_eV": 2.23, "onset_above_band_gap_eV": 0.27, "onset_of_direct_absorption_at_10_per_μm_eV": 2.39, "direct_absorption_at_589_nm_per_μm": 0, "efficiency_of_an_ideal_solar_cell_0.5_μm_thick_by_direct_absorption_percent": 15.5}, "structure": {"origin_choice": 2, "cell": {"a": 5.617, "b": 13.627, "c": 23.973}, "sites": [["Rb", "16g", 0.125, 0.125, 0.4451], ["Cu", "8a", 0.125, 0.125, 0.125], ["V", "8b", 0.125, 0.125, 0.625], ["Se", "32h", 0.1096, 0.2775, 0.9305]], "relaxed_in": "r²SCAN+rVV10", "starting_structure": "a calculated one, made by putting other elements into a structure from the Materials Project or the Crystallography Open Database and relaxing it with the learned potential PET-OMat"}, "ground_state": {"method": "r²SCAN+rVV10", "program": "dft", "energy_above_hull_meV_per_atom": 0, "magnetic_order": "none"}, "notes_on_the_results": {"notes": ["Every transition is moved up by 0.74 eV, which makes the least direct gap 2.19 eV, as in HSE06. The band gap in HSE06 is 1.96 eV, and without phonons nothing is absorbed between the two.", "The transition across r²SCAN+rVV10's least direct gap, at a point near k = (0.46, 0, 0), is weak: its Kane energy 2|p|²/m is 0.10 eV, as a mean over polarisations (0.00 along a, 0.29 along b and 0.00 along c). The first transition at that point whose mean Kane energy is 1 eV or more lies 2.69 eV higher.", "Some polarisation reaches 1 per μm at 2.20 eV, and at 2.29 eV all of them do, a spread of 0.09 eV. By axis, it is first reached at 2.29 eV along a, 2.20 eV along b and 2.24 eV along c.", "Up to 9 eV, the mean ε₂, smoothed by 0.1 eV, has 6 peaks, of which the lowest in energy and the most prominent are 5.1 at 2.6 eV, 6.5 at 3.5 eV, 5.0 at 4.4 eV and 4.9 at 5.3 eV.", "The mean index rises by 0.1857 from 656 to 486 nm, for an Abbe number of 10.2, which doesn't count, since the crystal absorbs at or near those wavelengths.", "Sunlight (AM1.5G) offers 15.5 mA/cm² above the band gap of 1.96 eV, of which a film 500 nm thick on a mirror, with no reflection at its front, absorbs 10.2 by direct transitions. With only the radiative loss of a perfect absorber with that gap, a film's efficiency would be 15.5%."]}, "run_times": {"this_property": ["HSE06 single point with band energies (16 atoms, 40 k-points, bands at 4 k-points): 58 s on 32 vCPUs (Intel Xeon).", "r²SCAN+rVV10 single point with independent-particle optics (16 atoms, 40 k-points, 206 bands, k·p interpolation between the k-points): 3.8 min on 4 vCPUs (Intel Xeon).", "r²SCAN+rVV10 single point with independent-particle optics (16 atoms, 40 k-points, 1 k-point for the optics, 36 empty bands): 75 s on 4 vCPUs (Intel Xeon).", "Together these used 51 vCPU-minutes."]}}